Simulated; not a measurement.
{"formula": "Cu3B2P2O9(HPO4)(OH)2", "space_group": "Cc", "property": "relaxed structure and formation energy", "method": {"name": "r²SCAN", "program": "dft", "known_error": "On oxides and halides in our tests, it missed measured formation enthalpies by 0.07 eV per atom and volumes by 1% on average. Its competing phases and elements may have used any of our builds. Put on one zero, their energies agreed within 0.13 meV per atom in nine of ten, but about one magnetic run in fifty ended in another state."}, "notes": ["A learned potential took the relaxation's first steps, and DFT finished it. No distortion of lower symmetry was looked for, except any that an order of spins or orbitals brings, so the crystal may be unstable against one.", "The hull is built from a list of measured and predicted phases of these elements, in the same method. Most of those were relaxed by a learned potential and then loosely by DFT, which in a few left the potential's cell as it was.", "In our tests the cohesive energies of 22 transition metals missed by 0.4 eV per atom on average, and a compound carries its elements' errors in proportion.", "A label such as Cu1 counts that element's sites, in the structure's order.", "Our list of phases has no other structure of this formula, so none was compared.", "r²SCAN can choose the wrong magnetic order, or give one to a crystal that really has none."], "caution": "Some of these results are doubtful; see the notes after them.", "values": {"formation_energy_eV_per_atom": -1.831, "energy_above_hull_meV_per_atom": 10, "cohesive_energy_eV_per_atom": 5.06, "band_gap_eV": 0.96, "gap_is_direct": false, "least_direct_gap_eV": 1.14, "density_g_per_cm3": 3.64, "volume_Å3_per_atom": 9.62, "magnetic_order": "ferrimagnetic", "kind_of_order_is_decided_in_this_method": false, "net_moment_μB_per_formula_unit": 1.0, "dimensions_of_bonding": 3, "is_polar": true, "nearest_neighbours_Å": {"H–O": 0.97, "B–O": 1.44, "P–O": 1.51, "Cu–O": 1.89}, "neighbours": {"Cu1": "6 O at 1.89 to 2.52 Å [1 more O at 2.97 Å]", "Cu2": "6 O (4 at 1.91 to 2.01 and 2 at 2.28 to 2.46 Å) [CuO₆ octahedron, uneven bonds, angles 77 to 110°]", "Cu3": "5 O (4 at 1.90 to 2.01 and 1 at 2.35 Å)", "H1 and H3": "1 O at 0.97 to 0.98 Å, facing 1 O at 1.75 to 1.87 Å (O–H···O 146 to 168°)", "H2": "1 O at 1.00 Å, facing 1 O at 1.63 Å (O–H···O 160°)", "B1 and B2": "4 O at 1.44 to 1.50 Å", "P1, P2 and P3": "4 O at 1.51 to 1.61 Å", "O1, O5 and O10": "1 P at 1.53 to 1.54 Å and 2 Cu at 1.96 to 2.18 Å", "O2": "1 B at 1.49 Å, 1 P at 1.53 Å (B–O–P 143°) and 1 Cu at 2.52 Å", "O3": "1 P at 1.51 Å and 1 Cu at 2.28 Å (P–O–Cu 124°)", "O4 and O11": "1 H at 0.97 to 1.00 Å, 1 B at 1.45 to 1.46 Å and 1 Cu at 1.90 to 1.91 Å (B–O–Cu 133 to 134°)", "O6, O9 and O14": "1 P at 1.52 to 1.54 Å and 2 Cu (1 at 1.89 to 1.97 and 1 at 2.30 to 2.46 Å)", "O7, O8 and O13": "1 B at 1.46 to 1.50 Å and 1 P at 1.53 to 1.56 Å (B–O–P 136 to 143°)", "O12": "1 H at 0.98 Å and 1 P at 1.61 Å", "O15": "2 B at 1.44 and 1.46 Å (127° apart) and 1 Cu at 2.06 Å"}, "shortest_distances_of_other_pairs_Å": {"Cu–Cu": 3.04}, "lowest_mixture_of_other_formulas": [{"formula": "Cu9O2(PO4)4(OH)2", "space_group": "P-1", "share_of_atoms": 0.367, "formation_energy_eV_per_atom": -1.475, "structure_is_from": "the Materials Project"}, {"formula": "BPO4", "space_group": "I-4", "share_of_atoms": 0.315, "formation_energy_eV_per_atom": -2.48, "structure_is_from": "the Materials Project"}, {"formula": "H3BO3", "space_group": "P3_2", "share_of_atoms": 0.171, "formation_energy_eV_per_atom": -1.61, "structure_is_from": "the Materials Project"}, {"formula": "CuHPO4", "space_group": "R-3", "share_of_atoms": 0.147, "formation_energy_eV_per_atom": -1.654, "structure_is_from": "the Materials Project"}], "energy_above_that_mixture_meV_per_atom": 10}, "structure": {"cell": {"a": 6.19, "b": 13.598, "c": 11.997, "beta": 97.76}, "sites": [["Cu", "4a", 0, 0.0408, 0], ["Cu", "4a", 0.1631, 0.4335, 0.7981], ["Cu", "4a", 0.3291, 0.0763, 0.6811], ["H", "4a", 0.0687, 0.2903, 0.4052], ["H", "4a", 0.2289, 0.2551, 0.6317], ["H", "4a", 0.2716, 0.2837, 0.9115], ["B", "4a", 0.0354, 0.2343, 0.1006], ["B", "4a", 0.4623, 0.2567, 0.3828], ["P", "4a", 0.0157, 0.4101, 0.5182], ["P", "4a", 0.159, 0.112, 0.2928], ["P", "4a", 0.3399, 0.3747, 0.1879], ["O", "4a", 0.0114, 0.0704, 0.6312], ["O", "4a", 0.0658, 0.146, 0.1741], ["O", "4a", 0.093, 0.3578, 0.6274], ["O", "4a", 0.1358, 0.3138, 0.8783], ["O", "4a", 0.1528, 0.4413, 0.2162], ["O", "4a", 0.1929, 0.4739, 0.4754], ["O", "4a", 0.235, 0.2932, 0.1102], ["O", "4a", 0.25, 0.2028, 0.3634], ["O", "4a", 0.312, 0.0267, 0.0231], ["O", "4a", 0.3421, 0.038, 0.2829], ["O", "4a", 0.3538, 0.2083, 0.6315], ["O", "4a", 0.4448, 0.1701, 0.9219], ["O", "4a", 0.4677, 0.3333, 0.2962], ["O", "4a", 0.4789, 0.4342, 0.8497], ["O", "4a", 0.4865, 0.3083, 0.4888]], "relaxed_in": "r²SCAN", "before_relaxation": {"source": "a calculated one from the Materials Cloud three-dimensional crystals database, as copied in the data set Massive Atomic Diversity", "space_group": "Cc", "cell": {"a": 6.201, "b": 13.522, "c": 12.058, "beta": 97.8}, "sites": [["Cu", "4a", 0, 0.0421, 0], ["Cu", "4a", 0.1651, 0.4305, 0.7966], ["Cu", "4a", 0.3301, 0.0766, 0.679], ["H", "4a", 0.0775, 0.2833, 0.4041], ["H", "4a", 0.2249, 0.2586, 0.628], ["H", "4a", 0.2753, 0.2738, 0.9031], ["B", "4a", 0.0353, 0.2359, 0.0991], ["B", "4a", 0.4623, 0.2578, 0.3813], ["P", "4a", 0.0166, 0.4062, 0.5162], ["P", "4a", 0.1598, 0.1119, 0.2913], ["P", "4a", 0.3391, 0.3773, 0.1862], ["O", "4a", 0.0145, 0.0671, 0.6309], ["O", "4a", 0.0671, 0.1477, 0.1732], ["O", "4a", 0.095, 0.3523, 0.6258], ["O", "4a", 0.1391, 0.3108, 0.8764], ["O", "4a", 0.1498, 0.4462, 0.2112], ["O", "4a", 0.1934, 0.4721, 0.4739], ["O", "4a", 0.2343, 0.2953, 0.1077], ["O", "4a", 0.2513, 0.2031, 0.3643], ["O", "4a", 0.3122, 0.0301, 0.0213], ["O", "4a", 0.3463, 0.0377, 0.282], ["O", "4a", 0.3509, 0.2077, 0.6273], ["O", "4a", 0.4496, 0.1761, 0.9201], ["O", "4a", 0.4632, 0.3361, 0.296], ["O", "4a", 0.4783, 0.4352, 0.8478], ["O", "4a", 0.4883, 0.3089, 0.4878]]}}, "notes_on_the_results": {"notes": ["Through its 6 O, Cu1 shares edges with 2 Cu and 1 B, and corners with 1 B and 5 P. Through its 6 O, Cu2 shares edges with 2 Cu, and corners with 1 B and 5 P. Through its 5 O, Cu3 shares edges with 2 Cu, and corners with 1 B and 4 P. Through its 4 O, B1 shares an edge with 1 Cu, and corners with 1 Cu, 1 B (B–O–B 127°) and 2 P. Through its 4 O, B2 shares corners with 2 Cu, 1 B (B–O–B 127°) and 2 P. Through its 4 O, P1 shares corners with 5 Cu. Through its 4 O, P2 shares corners with 5 Cu and 2 B. Through its 4 O, P3 shares corners with 4 Cu and 2 B.", "The formation energy is relative to fcc Cu, H₂ molecules, α-rhombohedral B, black P (measured enthalpies usually start from red P or else from white P, which lies higher) and O₂ molecules.", "The magnetic order is undecided, since the lowest states are too close to rank with confidence.", "The band gap runs from the top of the valence bands at a point near k = (0.47, 0.03, 0.16) in the minority spin to the bottom of the conduction bands at the zone-boundary point k = (0, 1, 0) in the other. The least direct gap within one spin lies at the zone-boundary point k = (0, 1, 0). Here k is in the reciprocal axes of the conventional cell.", "Without a U, the gap in r²SCAN of a compound with moments on an open d shell can be several times too narrow."]}, "run_times": {"relaxation_and_ground_state": ["The learned potential PET-MAD, first guess at the structure, which DFT may not use (52 atoms): 29 s on 4 vCPUs (AMD EPYC).", "r²SCAN single point, 35 runs: from 10 s (52 atoms, 40 k-points, light settings) to 74 s (52 atoms, 96 k-points, spin-polarised) on 16 vCPUs (AMD EPYC), summing to 23 min.", "r²SCAN relaxation, 3 runs (spin-polarised): from 63 s (104 atoms, 20 k-points, 8 steps) to 87 s (52 atoms, 40 k-points, 7 steps) on 16 vCPUs (AMD EPYC), summing to 3.9 min.", "r²SCAN single point with band energies, 3 runs (52 atoms, 80 k-points, spin-polarised): from 90 s (bands at 17 k-points) to 2.3 min (bands at 69 k-points) on 16 vCPUs (AMD EPYC), summing to 5.5 min.", "Together these used 8.8 vCPU-hours."]}}